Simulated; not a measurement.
{"formula": "BiGaTe", "space_group": "Pm", "property": "Raman spectrum", "method": {"name": "harmonic modes at Γ, from force constants by displacements in r²SCAN+rVV10, and Born charges and Raman tensors by perturbation theory in r²SCAN, with Placzek's formula for a powder's areas at 532 nm and 300 K, off resonance", "program": "The DFT code, with our own scripts for the modes, their symmetries and their areas", "known_error": "In our tests on 40 insulators, half of 110 measured Raman lines were met within 1.4%, and nine in ten within 7%; the line of largest area was the one that is measured strongest in 8 of 10 crystals (whose spectra we took from memory), and no efficiency was set against a measured one."}, "notes": ["Strongest means of largest area. Widths aren't calculated, and a narrow line may stand taller.", "Only a few kinds of bond are examined in naming a mode's motion, so it may also stretch others.", "Polar modes are given at their transverse frequencies, with only the Raman area that is scattered within about 15 cm⁻¹ of those. Their longitudinal and oblique waves scatter at other frequencies, and are left out of the lines, the total and the shares.", "The vibrations are calculated without spin–orbit coupling, which can shift them with such heavy atoms.", "Stability away from Γ wasn't calculated.", "The remaining notes are on the crystal's structure and ground state.", "The ground state's two gaps alone don't show whether spin–orbit coupling has inverted the bands.", "Without spin–orbit coupling, the gap in r²SCAN+rVV10 of a compound of Pb, Bi or Po can be far wider than the real one, as it is in PbTe and Bi₂Te₃.", "With spin–orbit coupling a gap in r²SCAN+rVV10 is usually too narrow, unless the bands are inverted, so it needn't be nearer the real one than the gap without."], "caution": "Some of these results are doubtful; see the notes after them.", "values": {"lines_allowed_by_symmetry": 15, "strongest_line_cm-1": 102, "strongest_line_percent_of_area": 76, "strongest_line_efficiency_1e-9_per_cm_per_sr": 28000, "total_efficiency_1e-9_per_cm_per_sr": 37000, "lines": [{"frequency_cm-1": 32, "symmetry": "A′", "area_percent_of_strongest": null, "kinetic_energy_and_motion": "Bi 51%, Te 30%, Ga 19%"}, {"frequency_cm-1": 42, "symmetry": "A″", "area_percent_of_strongest": null, "kinetic_energy_and_motion": "Bi 48%, Te 33%, Ga 18%"}, {"frequency_cm-1": 59, "symmetry": "A″", "area_percent_of_strongest": "<1", "kinetic_energy_and_motion": "Te 61%, Ga 39%"}, {"frequency_cm-1": 61, "symmetry": "A′", "area_percent_of_strongest": 3, "kinetic_energy_and_motion": "Bi 55%, Te 27%, Ga 18%"}, {"frequency_cm-1": 78, "symmetry": "A′", "area_percent_of_strongest": 5, "kinetic_energy_and_motion": "Te 70%, Ga 18%"}, {"frequency_cm-1": 102, "symmetry": "A′", "area_percent_of_strongest": 100, "kinetic_energy_and_motion": "Te 54%, Bi 43%"}, {"frequency_cm-1": 115, "symmetry": "A″", "area_percent_of_strongest": 2, "kinetic_energy_and_motion": "Bi 100%"}, {"frequency_cm-1": 122, "symmetry": "A′", "area_percent_of_strongest": "<1", "kinetic_energy_and_motion": "Te 68%, Bi 23%"}, {"frequency_cm-1": 133, "symmetry": "A′", "area_percent_of_strongest": 16, "kinetic_energy_and_motion": "Bi 98%"}, {"frequency_cm-1": 166, "symmetry": "A″", "area_percent_of_strongest": "<1", "kinetic_energy_and_motion": "Ga 64%, Te 36%; stretches Ga–Te"}, {"frequency_cm-1": 173, "symmetry": "A″", "area_percent_of_strongest": "<1", "kinetic_energy_and_motion": "Ga 62%, Te 38%; stretches Ga–Te"}, {"frequency_cm-1": 176, "symmetry": "A′", "area_percent_of_strongest": "<1", "kinetic_energy_and_motion": "Ga 66%, Te 33%; stretches Ga–Te"}, {"frequency_cm-1": 193, "symmetry": "A′", "area_percent_of_strongest": "<1", "kinetic_energy_and_motion": "Ga 77%, Te 23%; stretches Ga–Te"}, {"frequency_cm-1": 215, "symmetry": "A′", "area_percent_of_strongest": "<1", "kinetic_energy_and_motion": "Ga 75%, Te 17%; stretches Ga–Bi and Ga–Te"}, {"frequency_cm-1": 231, "symmetry": "A′", "area_percent_of_strongest": 1, "kinetic_energy_and_motion": "Ga 81%; stretches Ga–Bi and Ga–Te"}], "optical_modes_by_where_symmetry_allows_them": {"Raman and infrared": "10A′ + 5A″"}, "mean_electronic_permittivity": 10.03}, "structure": {"cell": {"a": 6.856, "b": 4.163, "c": 7.632, "beta": 106.73}, "sites": [["Bi", "1a", 0, 0, 0], ["Bi", "1b", 0.3189, 0.5, 0.0157], ["Ga", "1a", 0.0438, 0, 0.3646], ["Ga", "1b", 0.5022, 0.5, 0.3856], ["Te", "1a", 0.4261, 0, 0.5795], ["Te", "1b", 0.9066, 0.5, 0.5156]], "relaxed_in": "r²SCAN+rVV10", "starting_structure": "a calculated one from the Alexandria database"}, "ground_state": {"method": "r²SCAN+rVV10", "program": "dft", "energy_above_hull_meV_per_atom": 50, "magnetic_order": "none"}, "notes_on_the_results": {"notes": ["Its lines under 50 cm⁻¹ aren't counted among the strongest, in the shares or in the efficiencies. They lie close to the laser's own line, and their areas go nearly as the inverse square of an unsure frequency. As calculated, and in percent of the strongest line above 50 cm⁻¹, those areas are 15 at 32 and 12 at 42 cm⁻¹.", "In the vibration at 102 cm⁻¹, with the largest move of an atom taken as 0.1 Å, the first-order changes of length include +0.02 to +0.04 Å for Ga–Te (2.66 to 2.69 Å long, and changing most at 2.69) and +0.06 to +0.09 Å for Ga–Bi (2.71 to 2.74 Å long, and changing most at 2.74).", "For the three strongest lines above 50 cm⁻¹, the sites with at least 15% of the kinetic energy are: Te1 (36%), Bi2 (25%), Bi1 (18%) and Te2 (17%) in the A′ line at 102 cm⁻¹; Bi2 (50%) and Bi1 (48%) in the A′ line at 133 cm⁻¹; Te2 (47%) and Te1 (23%) in the A′ line at 78 cm⁻¹. An element's sites are numbered in the structure's order.", "With a least direct gap of only 1.10 eV in r²SCAN+rVV10, the Raman strengths are rough, and in our test a gap of 1.2 eV gave ZnO the wrong strongest line. They grow fast as a gap narrows, so any error in the gap shows in them, and a laser of 2.33 eV that is near the real gap, or above it, gives other strengths, by resonance."]}, "run_times": {"this_property": ["r²SCAN+rVV10 finite-difference Γ-point phonons with their ground state (6 atoms, 120 k-points): 68 s on 16 vCPUs (AMD EPYC).", "r²SCAN DFPT permittivity and Born charges with their ground state (6 atoms, 120 k-points, 462-point k-mesh for the density and further k-points of its own for the field's response): 2.9 min on 16 vCPUs (AMD EPYC).", "r²SCAN DFPT Raman tensors and χ⁽²⁾ with their ground state (6 atoms, 72 k-points, 1,440-point k-mesh for the density and further k-points of its own for the field's response): 21 min on 16 vCPUs (AMD EPYC).", "Together these used 6.8 vCPU-hours."]}}